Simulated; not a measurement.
{"formula": "LiFe5O8", "space_group": "P4_332", "property": "phonon spectrum", "method": {"name": "harmonic phonons by finite displacements in r²SCAN+U", "program": "The DFT code for the forces and phonopy 4.13 for the interpolation, with our own scripts for the force constants and sums", "known_error": "In our tests of r²SCAN on magnetic insulators, mostly with a U, the highest optical frequency at Γ, without any longitudinal shift, was typically 1% from the measured one and at worst 35% (17 crystals), and the entropy, which lacks the spins' part, up to 22% too low (4)."}, "notes": ["The force constants are from frozen waves at 4 distinct wavevectors, on a superlattice that is at least 16 Å across.", "The LO–TO splitting is from Born charges and ε∞ found by perturbation theory with PBEsol+U, on the crystal as relaxed in PBEsol+U, with a U of 3.5 eV on Fe, so the longitudinal modes and the highest frequency are less sure than the rest.", "The optical frequencies at Γ are without the shift of the longitudinal modes.", "The sums over the modes are given whether or not the crystal survives to each temperature, and leave out anharmonicity, thermal expansion and the spins' part.", "The forces are those of its calculated ferrimagnetic order at 0 K.", "An instability between the calculated wavevectors could be missed, as could a weak one to a uniform strain.", "The Debye temperature is that of a Debye spectrum with the same mean frequency, and can lie far from the usual one, which rests on the sound waves.", "The dispersion's lines are in the reciprocal axes of the conventional cell, and run from Γ up to the wave that doubles the primitive cell. A point with * is interpolated, which is least sure for the lowest branches, and can make a real mode imaginary. At ζ = 0 the longitudinal modes have their shift for that direction. Only the lowest and the highest modes are listed, and … stands for the rest.", "The remaining notes are on the crystal's structure and ground state.", "In our tests on oxides, the gap in r²SCAN with a U missed measured ones by 0.5 eV on average, and was about as often too wide as too narrow.", "r²SCAN+U can choose the wrong magnetic order, or give one to a crystal that really has none."], "structure": {"cell": {"a": 8.344}, "sites": [["Li", "4a", 0.125, 0.125, 0.125], ["Fe", "8c", 0.4979, 0.4979, 0.4979], ["Fe", "12d", 0.125, 0.6325, 0.6175], ["O", "8c", 0.3655, 0.3655, 0.3655], ["O", "24e", 0.1166, 0.1176, 0.8723]], "relaxed_in": "r²SCAN+U (U = 2.5 eV on Fe)", "starting_structure": "a measured one from the Crystallography Open Database"}, "values": {"has_imaginary_modes": false, "highest_frequency_cm-1": 723, "optical_frequencies_at_gamma_cm-1": [126, 132, 132, 133, 133, 133, 138, 138, 138, 149, 150, 150, 155, 155, 155, 175, 175, 180, 180, 180, 189, 189, 189, 200, 200, 200, 202, 202, 202, 202, 202, 202, 206, 221, 221, 221, 224, 224, 224, 237, 237, 250, 250, 250, 258, 258, 258, 264, 264, 271, 276, 285, 285, 285, 286, 286, 286, 292, 292, 294, 294, 294, 297, 297, 297, 310, 310, 310, 316, 316, 319, 319, 319, 332, 332, 332, 346, 359, 359, 359, 359, 359, 361, 361, 361, 362, 362, 370, 370, 370, 383, 383, 386, 386, 386, 393, 393, 393, 404, 404, 404, 405, 418, 431, 431, 431, 434, 434, 434, 435, 435, 435, 445, 445, 445, 446, 460, 460, 460, 463, 463, 472, 472, 472, 481, 495, 495, 495, 516, 516, 516, 519, 519, 524, 527, 540, 540, 540, 555, 555, 555, 575, 575, 575, 577, 577, 605, 605, 611, 611, 611, 664, 664, 664, 669, 669, 669, 678, 678, 678, 692, 708, 708, 708, 713], "highest_longitudinal_frequency_at_gamma_cm-1": 716, "frequencies_at_zone_boundary_cm-1": {"X": [83, 83, 83, 83, 130, 130, 140, 140, 142, 142, 143, 143, 147, 147, 150, 150, 159, 159, 166, 166, 168, 168, 174, 174, 186, 186, 187, 187, 198, 198, 199, 199, 204, 204, 206, 206, 223, 223, 228, 228, 234, 234, 234, 234, 245, 245, 256, 256, 259, 259, 261, 261, 273, 273, 286, 286, 290, 290, 291, 291, 293, 293, 297, 297, 298, 298, 302, 302, 304, 304, 308, 308, 329, 329, 334, 334, 341, 341, 345, 345, 347, 347, 351, 351, 359, 359, 359, 359, 366, 366, 372, 372, 378, 378, 380, 380, 383, 383, 392, 392, 398, 398, 403, 403, 416, 416, 421, 421, 429, 429, 434, 434, 438, 438, 443, 443, 450, 450, 455, 455, 460, 460, 464, 464, 476, 476, 482, 482, 496, 496, 502, 502, 509, 509, 524, 524, 532, 532, 533, 533, 560, 560, 563, 563, 579, 579, 585, 585, 594, 594, 607, 607, 635, 635, 660, 660, 666, 666, 680, 680, 683, 683, 690, 690, 705, 705, 722, 722], "M": [90, 90, 99, 99, 109, 109, 124, 124, 143, 143, 143, 143, 148, 148, 153, 153, 153, 153, 156, 156, 180, 180, 183, 183, 186, 186, 190, 190, 200, 200, 204, 204, 205, 205, 209, 209, 217, 217, 225, 225, 233, 233, 234, 234, 245, 245, 253, 253, 262, 262, 262, 262, 274, 274, 281, 281, 286, 286, 292, 292, 295, 295, 296, 296, 296, 296, 301, 301, 302, 302, 326, 326, 327, 327, 328, 328, 341, 341, 344, 344, 347, 347, 350, 350, 355, 355, 365, 365, 369, 369, 373, 373, 374, 374, 379, 379, 384, 384, 387, 387, 390, 390, 401, 401, 412, 412, 414, 414, 427, 427, 434, 434, 442, 442, 448, 448, 457, 457, 457, 457, 459, 459, 469, 469, 473, 473, 480, 480, 492, 492, 497, 497, 510, 510, 524, 524, 531, 531, 541, 541, 560, 560, 577, 577, 578, 578, 578, 578, 597, 597, 599, 599, 637, 637, 650, 650, 671, 671, 678, 678, 683, 683, 694, 694, 708, 708, 723, 723], "R": [106, 106, 106, 106, 109, 109, 109, 109, 127, 127, 127, 127, 130, 130, 130, 130, 149, 149, 149, 149, 181, 181, 181, 181, 192, 192, 192, 192, 206, 206, 206, 206, 225, 225, 225, 225, 237, 237, 237, 237, 241, 241, 241, 241, 250, 250, 250, 250, 258, 258, 258, 258, 272, 272, 272, 272, 285, 285, 285, 285, 293, 293, 293, 293, 296, 296, 296, 296, 309, 309, 309, 309, 325, 325, 325, 325, 342, 342, 342, 342, 348, 348, 348, 348, 368, 368, 368, 368, 370, 370, 370, 370, 378, 378, 378, 378, 390, 390, 390, 390, 390, 390, 390, 390, 396, 396, 396, 396, 431, 431, 431, 431, 453, 453, 453, 453, 460, 460, 460, 460, 467, 467, 467, 467, 469, 469, 469, 469, 501, 501, 501, 501, 511, 511, 511, 511, 534, 534, 534, 534, 574, 574, 574, 574, 575, 575, 575, 575, 612, 612, 612, 612, 634, 634, 634, 634, 662, 662, 662, 662, 699, 699, 699, 699, 718, 718, 718, 718]}, "dispersion_cm-1": {"(ζ, 0, 0)": {"ζ = 0": [0, 0, 0, 126, 132, 132, 133, 133, 133, 138, 138, 138, 149, 150, 150, 155, 155, 155, 175, 175, 180, 180, 180, 189, 189, 189, 200, 200, 200, "…", 680, 692, 708, 708, 713, 716], "ζ = 1/4*": [43, 44, 71, 114, 114, 131, 132, 136, 140, 140, 140, 145, 149, 150, 152, "…", 693, 697, 710, 718, 719], "ζ = 1/2": [83, 83, 83, 83, 130, 130, 140, 140, 142, 142, 143, 143, 147, 147, 150, 150, 159, 159, 166, 166, 168, 168, 174, 174, 186, 186, 187, 187, 198, 198, "…", 679, 679, 683, 683, 690, 690, 705, 705, 722, 722]}, "(ζ, ζ, 0)": {"ζ = 0": [0, 0, 0, 126, 132, 132, 133, 133, 133, 138, 138, 138, 149, 150, 150, 155, 155, 155, 175, 175, 180, 180, 180, 189, 189, 189, 200, 200, 200, "…", 680, 692, 708, 708, 713, 716], "ζ = 1/4*": [47, 61, 105, 113, 115, 117, 128, 129, 138, 139, 144, 146, 148, 152, 152, "…", 691, 698, 710, 720, 721], "ζ = 1/2": [90, 90, 99, 99, 109, 109, 124, 124, 143, 143, 143, 143, 148, 148, 153, 153, 153, 153, 156, 156, 180, 180, 183, 183, 186, 186, 190, 190, 200, 200, "…", 678, 678, 683, 683, 694, 694, 708, 708, 723, 723]}, "(ζ, ζ, ζ)": {"ζ = 0": [0, 0, 0, 126, 132, 132, 133, 133, 133, 138, 138, 138, 149, 150, 150, 155, 155, 155, 175, 175, 180, 180, 180, 189, 189, 189, 200, 200, 200, "…", 680, 692, 708, 708, 713, 716], "ζ = 1/4*": [63, 63, 113, 115, 116, 120, 124, 128, 132, 137, 139, 144, 145, 147, 150, "…", 695, 702, 711, 720, 722], "ζ = 1/2": [106, 106, 106, 106, 109, 109, 109, 109, 127, 127, 127, 127, 130, 130, 130, 130, 149, 149, 149, 149, 181, 181, 181, 181, 192, 192, 192, 192, 206, 206, 206, 206, 225, 225, 225, 225, 237, 237, 237, 237, 241, 241, 241, 241, 249, 249, 249, 249, 258, 258, 258, 258, 272, 272, 272, 272, 285, 285, 285, 285, "…", 612, 612, 612, 612, 634, 634, 634, 634, 662, 662, 662, 662, 699, 699, 699, 699, 718, 718, 718, 718]}}, "density_of_states": {"bin_width_cm-1": 40, "percent_of_modes": [0, 1, 2, 8, 6, 8, 7, 10, 8, 10, 6, 9, 4, 4, 5, 2, 4, 4, 1]}, "mean_frequency_cm-1": 369, "mean_frequency_by_element_cm-1": {"Li": 352, "Fe": 259, "O": 439}, "debye_temperature_of_the_mean_frequency_K": 707, "widest_gap_cm-1": 0, "zero_point_energy_meV_per_atom": 68.6, "vibrational_free_energy_meV_per_atom": {"50 K": 68, "100 K": 68, "200 K": 61, "298 K": 47, "600 K": -31, "1000 K": -190}, "vibrational_entropy_J_per_K_mol_atoms": {"50 K": 0.5, "100 K": 3.0, "200 K": 10.1, "298 K": 16.9, "600 K": 31.8, "1000 K": 44.0}, "isochoric_heat_capacity_J_per_K_mol_atoms": {"50 K": 1.5, "100 K": 6.3, "200 K": 14.6, "298 K": 18.9, "600 K": 23.1, "1000 K": 24.3}, "isochoric_specific_heat_at_298_K_J_per_g_K": 0.641, "mean_on_site_force_constant_N_per_m": {"Li": 54, "Fe": 276, "O": 204}, "rms_displacement_along_one_axis_at_298_K_Å": {"Li": 0.113, "Fe": 0.065, "O": 0.074}, "rms_displacement_along_one_axis_at_0_K_Å": {"Li": 0.086, "Fe": 0.038, "O": 0.054}}, "ground_state": {"method": "r²SCAN+U", "program": "dft", "energy_above_hull_meV_per_atom": 0, "magnetic_order": "ferrimagnetic"}, "notes_on_the_results": {"notes": ["The zone's boundary is listed only where a wave doubles the cell. The softest mode there has 72% of its kinetic energy on Fe and 27% on O, and moves the atoms mostly across the wavevector. Fe moves furthest.", "The spectrum has no gap wider than 6 cm⁻¹."]}, "run_times": {"this_property": ["r²SCAN+U single point, 68 runs (spin-polarised): from 99 s (56 atoms, 4×4×4 k-mesh) to 13 min (112 atoms, 32 k-points) on 16 vCPUs (Intel Xeon), summing to 7.4 h.", "PBEsol+U single point (56 atoms, 3×3×3 k-mesh, spin-polarised): 54 s on 4 vCPUs (Intel Xeon).", "PBEsol+U single point (56 atoms, 5×5×5 k-mesh, spin-polarised): 53 s on 16 vCPUs (Intel Xeon).", "PBEsol+U relaxation (56 atoms, 3×3×3 k-mesh, spin-polarised, 5 steps): 37 s on 16 vCPUs (Intel Xeon).", "PBEsol+U single point with band energies, 2 runs (56 atoms, 5×5×5 k-mesh, spin-polarised): 66 s (bands at 3 k-points) and 1.8 min (bands at 26 k-points) on 16 vCPUs (Intel Xeon).", "PBEsol+U DFPT permittivity and Born charges with their ground state (56 atoms, 32 k-points, further k-points of its own for the field's response, spin-polarised): 2.3 min on 16 vCPUs (Intel Xeon).", "phonopy, phonon spectrum and thermal properties from given force constants (56 atoms): 12 s on 4 vCPUs (Intel Xeon).", "phonopy, phonon density of states from given force constants (56 atoms): 3 s on 4 vCPUs (Intel Xeon).", "phonopy, phonon dispersion from given force constants (56 atoms): 5 s on 4 vCPUs (Intel Xeon).", "Together these used 121 vCPU-hours."]}}